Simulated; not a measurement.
{"formula": "SrCa7Mn8O21", "space_group": "P1", "property": "plasma frequency and Fermi velocity", "method": {"name": "r²SCAN+U (U = 1.7 eV on Mn)", "program": "The DFT code and BoltzTraP2 26.3.1", "known_error": "In our tests on 28 metals, its plasma frequencies missed the measured ones by 13% in the median and were mostly too high, most of all in the magnets Fe and FeSn, at 1.7 and 2.6 times the measured."}, "notes": ["BoltzTraP2 interpolated the bands from 649 irreducible k-points. The sums over the Fermi surface are at 300 K, without spin–orbit coupling. The plasma frequency is Drude's, unscreened. All electrons are taken to have one mean free path λ, which isn't calculated. Correlations that make electrons heavier are left out.", "These figures depend on the U, and this method can leave a real Mott insulator metallic.", "These are the figures of the magnetic order that is given, and can change much with that order.", "The remaining notes are on the crystal's structure and ground state.", "r²SCAN+U can choose the wrong magnetic order, or give one to a crystal that really has none."], "caution": "The crystal's structure or ground state is in some doubt; see the notes after the results.", "values": {"plasma_frequency_eV": 1.56, "rms_fermi_velocity_1e5_m_per_s": 3.32, "resistivity_times_mean_free_path_1e-16_ohm_m2": 72.8, "lowest_plasma_frequency_eV": 0.94, "highest_plasma_frequency_eV": 2.3, "resistivity_times_mean_free_path_along_best_axis_1e-16_ohm_m2": 36.3, "resistivity_times_mean_free_path_along_worst_axis_1e-16_ohm_m2": 155, "spin_polarisation_of_current_percent": 100}, "structure": {"cell": {"a": 7.513, "b": 7.508, "c": 7.771, "alpha": 89.99, "beta": 86.58, "gamma": 89.75}, "sites": [["Sr", "1a", -0.0028, 0.0006, 0.0042], ["Ca", "1a", 0.0312, 0.9949, 0.5205], ["Ca", "1a", 0.4874, 0.5007, 0.0287], ["Ca", "1a", 0.4854, 0.9728, 0.0181], ["Ca", "1a", 0.486, 0.4902, 0.516], ["Ca", "1a", 0.5004, 0.9635, 0.4942], ["Ca", "1a", 1.0037, 0.507, 1.0093], ["Ca", "1a", 0.9976, 0.5166, 0.5051], ["Mn", "1a", 0.2396, 0.2471, 0.2682], ["Mn", "1a", 0.2551, 0.7402, 0.2664], ["Mn", "1a", 0.2545, 0.7423, 0.7623], ["Mn", "1a", 0.2735, 0.2429, 0.7563], ["Mn", "1a", 0.7283, 0.2489, 0.7633], ["Mn", "1a", 0.7433, 0.7418, 0.2553], ["Mn", "1a", 0.7461, 0.2491, 0.2464], ["Mn", "1a", 0.7602, 0.747, 0.7488], ["O", "1a", 0.0073, 0.6984, 0.7726], ["O", "1a", 0.1904, 0.4992, 0.2379], ["O", "1a", 0.194, 0.2793, 0.5297], ["O", "1a", 0.239, 0.7207, 0.5107], ["O", "1a", 0.2191, 0.9946, 0.7403], ["O", "1a", 0.2999, 0.4938, 0.7924], ["O", "1a", 0.2486, 0.766, 0.0211], ["O", "1a", 0.2758, 0.2182, 0.0054], ["O", "1a", 0.2774, 0.9923, 0.2922], ["O", "1a", 0.4934, 0.2996, 0.2686], ["O", "1a", 0.5008, 0.697, 0.2744], ["O", "1a", 0.5098, 0.7858, 0.7449], ["O", "1a", 0.526, 0.2126, 0.6475], ["O", "1a", 0.6987, 0.9974, 0.228], ["O", "1a", 0.7463, 0.7196, 0.0122], ["O", "1a", 0.7365, 0.4898, 0.6949], ["O", "1a", 0.8058, 0.01, 0.7565], ["O", "1a", 0.8014, 0.4976, 0.2833], ["O", "1a", 0.796, 0.2864, 0.9857], ["O", "1a", 0.8083, 0.7843, 0.4806], ["O", "1a", 0.9879, 0.1895, 0.2816]], "relaxed_in": "r²SCAN+U (U = 1.7 eV on Mn)", "starting_structure": "a calculated one from the Materials Project"}, "ground_state": {"method": "r²SCAN+U", "program": "dft", "energy_above_hull_meV_per_atom": 95, "magnetic_order": "ferromagnetic", "kind_of_order_is_decided_in_this_method": false}, "notes_on_the_results": {"notes": ["The plasma frequency is 2.30 eV along c, 1.05 at 6° from the normal to the ac plane and 0.94 at 6° from the normal to the bc plane, with a root mean square of 1.56.", "The resistivity times λ is 36.3 × 10⁻¹⁶ Ω m² along c, 139 at 8° from the normal to the ac plane and 155 at 8° from the normal to the bc plane, with a harmonic mean of 72.8.", "The mean plasma frequency is 1.56 eV for the majority spin and 0.00 eV for the minority spin, which add in squares. In these sums the two spins have 0.10 and 0.00 states per eV and atom. With one relaxation time, the current's spin polarisation is 100%, in favour of the majority spin.", "The remaining notes are on the crystal's structure and ground state.", "The magnetic order is undecided, since the lowest states are too close to rank with confidence.", "The crystal comes out as a metal with its U, which suits insulators: a U favours moments, and an order of charges or orbitals that would open a gap can be missed."]}, "run_times": {"this_property": ["r²SCAN+U single point with band energies, 9 runs (37 atoms, 224 k-points, spin-polarised): from 5.4 min (bands at 160 k-points) to 12 min (bands at 216 k-points) on 16 vCPUs, summing to 67 min.", "BoltzTraP2, band interpolation and Boltzmann transport, 3 runs (37 atoms, 5 bands): from 3 s (85 irreducible k-points) to 3 s (649 irreducible k-points) on 4 vCPUs (AMD EPYC), summing to 9 s.", "Together these used 18 vCPU-hours."]}}